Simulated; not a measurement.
{"formula": "NiCu2", "space_group": "C2/m", "property": "Bader charges", "method": {"name": "r²SCAN, with Bader's analysis of the density", "program": "our DFT code", "known_error": "In our tests on over 100 crystals, our DFT code's and VASP's mean charges of an element differed by 0.01 e in the median, and by about 0.3 e at most, in perchlorates, where our DFT code's match a calculation with all the electrons."}, "notes": ["A Bader charge is not an oxidation state: in a salt it's usually smaller, and in an alloy it also counts how the atoms share the space.", "Our own script averages the atoms' charges, and gives any maximum of the density on a bond between two like atoms of a non-metal or metalloid to those atoms.", "Electrons between the atoms, as in an electride, count as an atom's unless the density has a maximum there."], "caution": "The crystal's structure or ground state is in some doubt; see the notes after the results.", "values": {"mean_charges_e": {"Ni": -0.05, "Cu": 0.03}, "mean_basin_volumes_Å3": {"Ni": 11.2, "Cu": 11.0}}, "structure": {"cell": {"a": 9.31, "b": 2.491, "c": 5.947, "beta": 105.58}, "sites": [["Ni", "4i", 0.1965, 0, 0.1337], ["Cu", "4i", 0.1403, 0, 0.5291], ["Cu", "4i", 0.474, 0, 0.1933]], "relaxed_in": "r²SCAN", "starting_structure": "a calculated one from the Alexandria database"}, "ground_state": {"method": "r²SCAN", "program": "our DFT code", "energy_above_hull_meV_per_atom": 43, "magnetic_order": "antiferromagnetic", "kind_of_order_is_decided_in_this_method": false}, "notes_on_the_results": {"notes": ["The remaining notes are on the crystal's structure and ground state.", "Another structure of this formula, one from Alexandria in space group P-3m1, lies 22 meV per atom below the crystal.", "The magnetic order is undecided, since the lowest states are too close to rank with confidence. DFT often gives a metal weak moments that the real one lacks, so this one's may not be real."]}, "run_times": {"this_property": ["Our DFT code, r²SCAN single point with Bader charges (12 atoms, 800 k-points, spin-polarised): 76 s on 16 vCPUs (AMD EPYC)."]}}